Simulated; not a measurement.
{"formula": "La2Au4Ga3Al", "space_group": "P-4m2", "property": "plasma frequency and Fermi velocity", "method": {"name": "r²SCAN", "program": "The DFT code and BoltzTraP2 26.3.1", "known_error": "In our tests on 28 metals, its plasma frequencies missed the measured ones by 13% in the median and were mostly too high, most of all in the magnets Fe and FeSn, at 1.7 and 2.6 times the measured."}, "notes": ["BoltzTraP2 interpolated the bands from 1560 irreducible k-points. The sums over the Fermi surface are at 300 K, without spin–orbit coupling. The plasma frequency is Drude's, unscreened. All electrons are taken to have one mean free path λ, which isn't calculated. Correlations that make electrons heavier are left out."], "values": {"plasma_frequency_eV": 4.9, "rms_fermi_velocity_1e5_m_per_s": 6.06, "resistivity_times_mean_free_path_1e-16_ohm_m2": 13.3, "lowest_plasma_frequency_eV": 4.05, "highest_plasma_frequency_eV": 5.28, "resistivity_times_mean_free_path_along_best_axis_1e-16_ohm_m2": 11.6, "resistivity_times_mean_free_path_along_worst_axis_1e-16_ohm_m2": 19.1}, "structure": {"cell": {"a": 4.445, "c": 10.531}, "sites": [["La", "2g", 0, 0.5, 0.2476], ["Au", "1a", 0, 0, 0], ["Au", "1b", 0.5, 0.5, 0], ["Au", "2g", 0, 0.5, 0.6274], ["Ga", "1c", 0.5, 0.5, 0.5], ["Ga", "2g", 0, 0.5, 0.8681], ["Al", "1d", 0, 0, 0.5]], "relaxed_in": "r²SCAN", "starting_structure": "a calculated one from the Alexandria database"}, "ground_state": {"method": "r²SCAN", "program": "dft", "energy_above_hull_meV_per_atom": 3, "magnetic_order": "none"}, "notes_on_the_results": {"notes": ["The plasma frequency is 5.28 eV in the ab plane and 4.05 along c, with a root mean square of 4.90. On their own k-mesh, these sums have 0.52 states per eV and atom at the Fermi level.", "The resistivity times λ is 11.6 × 10⁻¹⁶ Ω m² in the ab plane and 19.1 along c, with a harmonic mean of 13.3."]}, "run_times": {"this_property": ["r²SCAN single point with band energies (10 atoms, 256 k-points, bands at 50 k-points): 31 s on 4 vCPUs (AMD EPYC).", "r²SCAN single point with band energies, 9 runs (10 atoms, 256 k-points): from 15 s (bands at 105 k-points) to 45 s (bands at 780 k-points) on 16 vCPUs (AMD EPYC), summing to 4.6 min.", "BoltzTraP2, band interpolation and Boltzmann transport, 5 runs (10 atoms, 6 bands): from 7 s (50 irreducible k-points) to 24 s (1,560 irreducible k-points) on 4 vCPUs (AMD EPYC), summing to 55 s.", "Together these used 79 vCPU-minutes."]}}